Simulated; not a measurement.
{"formula": "Li2Sc2NiPdPb2", "space_group": "P-4m2", "property": "spin–orbit splittings at the band edges", "method": {"name": "r²SCAN with spin–orbit coupling", "program": "dft", "known_error": "In our tests on 11 semiconductors with no atom heavier than tellurium, r²SCAN's split-off energies were typically 5% under the measured ones (in Carrier and Wei, arXiv:cond-mat/0403409), while its gaps are usually too narrow, and its spin splittings have had only one test against measurement (Sakano et al., arXiv:1205.3005)."}, "notes": ["The bands, and so the gap, were made self-consistent with spin–orbit coupling, with no atom moved.", "Coordinates of k are in the reciprocal axes of the conventional cell.", "The remaining notes are on the crystal's structure and ground state.", "Without spin–orbit coupling, the gap in r²SCAN of a compound of Pb, Bi or Po can be far wider than the real one, as it is in PbTe and Bi₂Te₃."], "structure": {"cell": {"a": 4.576, "c": 6.527}, "sites": [["Li", "1a", 0, 0, 0], ["Li", "1c", 0.5, 0.5, 0.5], ["Sc", "2g", 0, 0.5, 0.2436], ["Ni", "1b", 0.5, 0.5, 0], ["Pd", "1d", 0, 0, 0.5], ["Pb", "2g", 0, 0.5, 0.7599]], "relaxed_in": "r²SCAN", "starting_structure": "a calculated one from the Open Quantum Materials Database"}, "values": {"r²SCAN_gap_without_the_coupling_eV": 0.26, "r²SCAN_gap_with_the_coupling_eV": 0.26, "valence_top_at": "near k = (0.21, 0, 0)", "conduction_bottom_at": "near k = (0.5, 0.48, 0)", "valence_spin_splitting_meV": 18, "conduction_spin_splitting_meV": 8, "conduction_spin_splitting_coefficient_α_eV_Å": 0.14}, "ground_state": {"method": "r²SCAN", "program": "dft", "energy_above_hull_meV_per_atom": 3, "magnetic_order": "none"}, "notes_on_the_results": {"notes": ["Without the coupling, neither edge is a threefold level that lies clear of the other bands, so no split-off energy is given.", "Spins at the valence edge: the band's two branches lie 18 meV apart. The edge is a valley away from the k-points at which time reversal makes them meet, so it has no linear coefficient.", "Spins at the conduction edge: the band's two branches lie 7.8 meV apart. The edge lies 0.029 Å⁻¹ from M, where time reversal makes them meet, and 1.7 meV lower than the band there. Near M they part by 2αk, with a linear coefficient α of 0.14 eV Å across [0 0 1] and next to nothing along it. The spins turn the opposite way to k as k goes round the point, in Dresselhaus's pattern. Their component along any one axis makes up at most 50% of their squared length, with each direction of k weighted by its splitting squared. Rashba's pattern makes up 0% of the spins' squared length, with the same weights."]}, "run_times": {"this_property": ["r²SCAN+SOC single point with band energies (8 atoms, 100 k-points, with a search for the band edges over many further k-points): 19 s on 16 vCPUs (Intel Xeon)."]}}